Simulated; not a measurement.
{"material": "amorphous InGaZnO₄", "defect": "interstitial Li", "method": "These results are calculated by density functional theory, in the hybrid HSE06 unless a key names another functional. The film is modelled by 6 periodic cells, with no surface, which were chosen from 8 for a low energy and a wide gap. First the learned potential PET-MAD-S 1.6 quenched them from the melt at about 60 K/ps, with springs to keep hot anions from pairing. r²SCAN then aged each by keeping whichever of over 100 local disturbances lowered it, and r²SCAN+rVV10 relaxed it to zero stress. Plain r²SCAN then relaxed its atoms once more. Each site is a random hollow of a cell. The film only relaxes about the defect, and isn't melted or annealed with it, so an impurity that was there during growth may be bonded otherwise. The search can move the defect by a bond or more, and to another place at each charge. Our plane-wave PAW DFT code relaxed each charge at fixed volume and spin, first in r²SCAN (500 eV) from distorted starts and from the neighbouring charges' structures, and then in HSE06 (450 eV) from the best of those, at the k-point (¼, ¼, ¼), with Γ too for the band edges. Spin–orbit coupling and zero-point motion are left out. Charged cells have Kumagai and Oba's correction, and vertical levels that of Gake et al., both in our own code, with the film's dielectric constants from perturbation theory in r²SCAN, at Γ in one to three of its cells.", "known_error": "In our tests, mostly on vacancies, H and main-group guests in oxides and nitrides, a site's thermodynamic level in HSE06 moved by 0.05 eV in VASP at the same structures (root mean square), by 0.2 in a cell four times as large, and by 0.2 with 60% more starts, which moved a mean of six sites by 0.1. Most hardly moved, and a few by 1 eV or more. Those starts moved HSE06's vertical levels by 0.4 eV, and formation energies in both HSE06 and r²SCAN by 0.2, apart from two sites in Si₃N₄. Where we compared them, HSE06's gaps of such cells lay from about 1.5 eV under measured ones (SiO₂ and AlN) to about 1 over (Nb₂O₅), so whether a level near an edge is in a real film's gap isn't settled.", "check_against_measurements": "In HSE06, eleven vertical levels in amorphous oxides were 0.9 eV from measured absorption, photoemission and detrapping energies (root mean square), which misses our bar of 0.6, though an absorption also has the attraction that these leave out. The error in a change was 1.2 eV, against 2.1 for predicting none. HSE06's thermodynamic levels in two silicate glasses failed against redox potentials in melts: under 80% of pairs were in order, and changes were worse than predicting none. A melt compensates each charge and these cells don't, and the errors follow the defect's charge, by about 1 eV for each unit.", "definitions": "A level is the Fermi level at which two relaxed charges are equal in energy, whatever barrier lies between them. A vertical level keeps the atoms of its first charge, and has no attraction between electron and hole. Each method's edges are its own highest filled and lowest empty levels of the same cell with nothing added. They can be tail states, and they and the film's own traps can lie on the miscoordinated atoms that a fast quench leaves. U is the level at which a charge gains an electron less that at which it loses one. It is given only at sites where every carrier is on or beside the defect, and the spin on the Li changes in both steps with no bond between anions made or broken, so its mean needn't be the difference of the mean levels. A carrier counts as spread if under about half of it lies in a sphere of 15 atoms' volume. So small a cell can't hold a shallow, hydrogen-like state. A state with no unpaired electron is spin-restricted. Each method has its own state of each charge, which is the lowest that it found, except that one with a spread carrier has to be 0.7 eV lower to count, and one with a carrier trapped elsewhere 0.5 eV. Charges that weren't tried can be lower, as the film itself can trap further carriers. A bond is any contact within 0.45 Å of the covalent radii's sum that no third atom bridges at over 80°. Formation energies have the Fermi level at the method's own valence edge, and exchange atoms with bcc Li. They leave out what the glass itself gained, where undoing the defect shows a gain. If the Li held all the change, its formal valence would be the charge. An atom's spin or share is that in its Voronoi cell.", "charges_tried": ["+1", "0"], "site": "2 of 6", "place_angstrom": [0.85, 0.91, 4.66], "the_host_cells_atoms_by_number_of_bonds_in_r2scan": {"Ga": {"4": 6, "5": 8, "6": 1}, "In": {"5": 10, "6": 5}, "O": {"3": 24, "4": 36}, "Zn": {"4": 9, "5": 6}}, "structure_before_relaxing_made_from_the_r2scan_host": {"lattice_angstrom": [[10.762, 0.066, 0.097], [0.063, 10.805, 0.177], [0.095, 0.18, 10.939]], "positions_angstrom": {"Ga1": [2.59, 1.94, 9.95], "Ga2": [9.46, 5.18, 1.3], "Ga3": [8.39, 5.13, 3.94], "Ga4": [1.26, 4.55, 8.1], "Ga5": [6.29, 9.72, 11.12], "Ga6": [4.01, 0.73, 1.12], "Ga7": [6.74, 2.55, 2.58], "Ga8": [10.68, 6.8, 5.81], "Ga9": [8.2, 8.57, 4.91], "Ga10": [0.87, 7.82, 10.65], "Ga11": [3.27, 10.95, 4.59], "Ga12": [10.82, 9.31, 8.26], "Ga13": [5.03, 8.96, 6.16], "Ga14": [10.84, 10.17, 5.41], "Ga15": [7.65, 3.0, 7.92], "In16": [9.28, 6.02, 9.02], "In17": [0.11, 2.49, 3.29], "In18": [4.53, 4.32, 8.61], "In19": [1.58, 4.73, 0.12], "In20": [3.79, 6.86, 1.08], "In21": [5.02, 1.25, 7.4], "In22": [2.47, 7.81, 7.76], "In23": [6.45, 4.66, 0.59], "In24": [7.12, 6.26, 6.6], "In25": [5.58, 7.35, 9.18], "In26": [9.94, 1.98, 0.24], "In27": [10.5, 1.49, 8.12], "In28": [7.66, 9.73, 8.04], "In29": [9.11, 10.71, 2.88], "In30": [1.54, -0.77, 1.87], "O31": [0.79, 1.58, 9.8], "O32": [6.65, 2.2, 6.33], "O33": [8.01, 4.81, 7.81], "O34": [10.56, 5.55, 7.14], "O35": [3.7, 5.92, 4.23], "O36": [1.93, 3.27, 3.97], "O37": [2.5, 5.78, 7.56], "O38": [8.74, 2.41, 9.47], "O39": [5.19, 3.3, 3.35], "O40": [0.21, 6.23, 1.0], "O41": [3.24, 0.99, 2.78], "O42": [0.17, 4.73, 9.59], "O43": [0.91, 6.65, 4.17], "O44": [9.47, 10.35, 9.03], "O45": [1.7, 10.01, 4.28], "O46": [2.45, 6.85, 10.43], "O47": [6.78, 5.02, 4.88], "O48": [5.78, 6.3, 1.88], "O49": [5.98, 2.78, 8.81], "O50": [10.55, 3.63, 1.44], "O51": [3.52, 1.16, 5.84], "O52": [9.92, 0.97, 4.46], "O53": [4.34, 8.73, 8.19], "O54": [4.11, 3.74, 6.53], "O55": [4.89, 8.53, 10.82], "O56": [5.25, 6.01, 7.52], "O57": [10.02, 9.07, 4.0], "O58": [6.51, 7.97, 5.59], "O59": [0.98, 3.03, 7.03], "O60": [4.65, 9.75, 4.46], "O61": [8.87, 6.41, 2.65], "O62": [7.66, 8.47, 0.38], "O63": [3.41, 2.37, 0.53], "O64": [7.3, 1.08, 3.52], "O65": [8.87, 6.82, 5.34], "O66": [8.54, 0.46, 0.73], "O67": [9.07, 2.29, 6.86], "O68": [7.85, 4.05, 2.41], "O69": [2.81, 10.54, 0.41], "O70": [7.53, 7.61, 8.38], "O71": [5.66, 10.69, 1.51], "O72": [9.84, 4.11, 4.41], "O73": [6.04, 10.35, 6.89], "O74": [6.3, 2.59, 0.79], "O75": [10.92, 0.94, 1.97], "O76": [0.5, 8.24, 6.59], "O77": [1.64, 9.1, 9.21], "O78": [10.29, 7.79, 9.43], "O79": [2.63, 3.78, 9.35], "O80": [3.59, 0.92, 8.82], "O81": [8.37, 5.52, 10.86], "O82": [0.57, 10.71, 7.01], "O83": [2.87, 4.91, 1.76], "O84": [3.44, 7.96, 5.93], "O85": [5.09, 5.59, 10.27], "O86": [6.61, 10.75, 9.64], "O87": [8.71, 9.92, 6.14], "O88": [10.83, 8.96, 1.07], "O89": [7.55, 9.1, 3.23], "O90": [2.63, 8.15, 2.28], "Zn91": [9.31, 9.74, 10.92], "Zn92": [3.38, 3.04, 2.48], "Zn93": [2.5, 2.79, 5.85], "Zn94": [7.36, 7.53, 2.01], "Zn95": [2.01, 5.19, 3.55], "Zn96": [7.1, 1.61, 10.35], "Zn97": [2.75, 7.88, 4.16], "Zn98": [6.07, 10.35, 3.41], "Zn99": [5.56, 3.35, 5.28], "Zn100": [5.35, 5.39, 3.52], "Zn101": [10.04, 3.86, 6.28], "Zn102": [10.63, 7.55, 2.73], "Zn103": [8.13, 1.13, 5.47], "Zn104": [3.49, 9.87, 9.66], "Zn105": [3.84, 5.79, 6.11], "Li106": [0.85, 0.91, 4.66]}}, "gap_in_hse06_ev": 2.61, "gap_in_r2scan_ev": 1.39, "levels": [{"charges": "+1/0", "above_valence_edge_in_hse06_ev": null, "below_conduction_edge_in_hse06_ev": null, "notes_on_hse06": ["Here there is no value, as a carrier is spread over the cell at charge 0."]}], "states_in_hse06": [{"charge": "+1", "unpaired_electrons": 0, "lowest_of_the_charges_tried_at_fermi_levels": "throughout the gap", "formation_energy_in_r2scan_ev": -4.34, "correction_included_in_hse06_ev": 0.2, "bonds_of_the_added_Li": "O at 1.85, O at 1.85, O at 1.90 Å", "unpaired_electrons_tried_in_either_method": [0], "starts": {"HSE06": 1, "r²SCAN": 7}, "largest_force_ev_per_angstrom": 0.024, "relaxed_positions_of_atoms_that_moved_over_0.15_angstrom": {"O51": [3.33, 1.05, 5.94], "O80": [3.45, 0.87, 8.7], "Li106": [2.26, 0.4, 7.29]}}, {"charge": "0", "unpaired_electrons": 1, "carriers": "some spread over the cell", "bonds_of_the_added_Li": "O at 1.85, O at 1.85, O at 1.90 Å", "atoms_with_most_spin": [{"atom": "In17", "spin": 0.03, "from_the_added_atom_angstrom": 5.0, "bonds": "O at 2.08, O at 2.13, O at 2.13, O at 2.15, O at 2.23 Å"}], "unpaired_electrons_tried_in_either_method": [1], "starts": {"HSE06": 2, "r²SCAN": 13}, "largest_force_ev_per_angstrom": 0.016, "relaxed_positions_of_atoms_that_moved_over_0.15_angstrom": {"O51": [3.33, 1.05, 5.94], "O80": [3.44, 0.87, 8.7], "Li106": [2.26, 0.41, 7.3]}}]}